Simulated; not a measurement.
{"formula": "Al2O3", "space_group": "C2/m", "property": "surface energy and band edges", "of": {"face": "(1 0 0)", "termination": "O, with AlO at 0.16 Å beneath it as cut"}, "method": {"name": "r²SCAN on a slab, with HSE06 for the band edges that are marked so", "program": "dft", "known_error": "In our tests on ten faces, ionisation energies were on average 0.4 eV off in HSE06 and 0.8 in r²SCAN, and up to 1.1 and 1.7 too low (MgO), and seven faces' affinities 0.3 and 0.4 eV off on average, and up to 0.9 and 1.2; the surface energy is untested."}, "notes": ["The band edges are the crystal's own, and leave out the face's states in the gap.", "The cut breaks 12.2 Al–O (1.94 Å) bonds per nm², for the two new faces together.", "The slab is bare and stoichiometric. A learned potential (PET-OMat) chose its cut and starting positions, from which r²SCAN relaxed it, with its middle held. A reconstruction may have been missed.", "The remaining notes are on the crystal's structure and ground state.", "A real form can lie above another if it is made at high pressure or temperature. DFT can also misrank two forms, as r²SCAN puts rutile above anatase, and hcp Co above bcc.", "The gap in r²SCAN is typically 20 to 30% too narrow, by our tests."], "values": {"surface_energy_J_per_m2": 0.81, "ionisation_energy_eV": 7.03, "electron_affinity_eV": 1.48, "ionisation_energy_hse06_eV": 7.83, "electron_affinity_hse06_eV": 1.26, "gap_at_face_eV": 5.17, "empty_surface_states_below_conduction_bottom_eV": 0.38, "tensile_surface_stress_averaged_over_directions_N_per_m": 3.0, "outer_atoms_move_out_from_slab_middle_A": {"O": -0.05}}, "measured": ["Measured on Al2O3 (amorphous): electron affinity 3 eV.", "Measured on Al2O3 (phase not stated): electron affinity 1.92 eV.", "Measured on Al2O3 (phase not stated): electron affinity 1 eV.", "Measured on Al2O3 (phase not stated): mean surface energy 0.905 J/m² (face).", "Measured on Al2O3 (phase not stated): mean surface energy 0.905 J/m² (polycrystal)."], "structure": {"cell": {"a": 11.807, "b": 2.909, "c": 5.62, "beta": 104.06}, "sites": [["Al", "4i", 0.0904, 0, 0.2957], ["Al", "4i", 0.342, 0, 0.1828], ["O", "4i", 0.1606, 0, 0.6089], ["O", "4i", 0.1734, 0, 0.067], ["O", "4i", 0.4951, 0, 0.7572]], "relaxed_in": "r²SCAN", "starting_structure": "a measured one from the Crystallography Open Database", "slab": {"atoms": 40, "thickness_A": 22.9, "surface_cell": {"a": 2.91, "b": 5.62, "gamma": 90.0}}}, "ground_state": {"method": "r²SCAN", "program": "dft", "energy_above_hull_meV_per_atom": 20, "magnetic_order": "none"}, "notes_on_the_results": {"notes": ["The remaining notes are on the crystal's structure and ground state.", "The crystal lies 20 meV per atom above another structure of this formula, a measured one (COD 2300448) in space group R-3c."]}, "run_times": {"this_property": ["The learned potential PET-OMat, first guess at the structure, which DFT may not use (10 atoms): 9 s on 4 vCPUs (Intel Xeon).", "The learned potential PET-OMat, screening and relaxations of candidate slabs, 3 runs (at most 128 atoms): from 58 s (1 face) to 4.5 min (15 faces) on 16 vCPUs, summing to 6.5 min.", "r²SCAN relaxation in a fixed cell, 6 runs (18 k-points, cell with vacuum): from 13 s (30 atoms, 4 steps) to 92 s (50 atoms, 5 steps) on 16 vCPUs, summing to 2.8 min.", "r²SCAN single point, 8 runs: from 4 s (10 atoms, 140 k-points) to 15 s (30 atoms, 21 k-points, cell with vacuum) on 4 vCPUs (AMD EPYC), summing to 69 s.", "r²SCAN single point, 4 runs (cell with vacuum): from 9 s (40 atoms, 28 k-points) to 20 s (50 atoms, 21 k-points) on 16 vCPUs, summing to 59 s.", "r²SCAN single point with band energies, 3 runs (cell with vacuum): from 13 s (40 atoms, 28 k-points, bands at 43 k-points) to 34 s (40 atoms, 28 k-points, bands at 44 k-points) on 16 vCPUs, summing to 77 s.", "r²SCAN single point with band energies, 2 runs (10 atoms, 80 k-points, bands at 1 k-point): 2 to 3 s each on 4 vCPUs (AMD EPYC).", "HSE06 single point with band energies (10 atoms, 80 k-points, bands at 2 k-points): 20 s on 16 vCPUs (AMD EPYC).", "HSE06 single point, 3 runs (30 atoms, cell with vacuum): from 49 s (10 k-points) to 59 s (15 k-points) on 16 vCPUs, summing to 2.7 min.", "Together these used 4.0 vCPU-hours.", "These runs were for 3 cuts of its faces together."]}}